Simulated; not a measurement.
{"formula": "PtSe", "space_group": "P4_2/mmc", "property": "Seebeck coefficient against doping and temperature", "of": {"carriers": "holes"}, "method": {"name": "Boltzmann equation at a constant relaxation time, on HSE06's bands with spin–orbit coupling, as our own script fitted them to its levels and r²SCAN's", "program": "The DFT code and BoltzTraP2 26.3.1", "known_error": "In our tests on 16 doped crystals with gaps under 1 eV in r²SCAN, it missed 66 measured coefficients by 20 μV/K in the median, and nine in ten by under 70."}, "notes": ["BoltzTraP2 interpolated the bands from 329 k-points that symmetry leaves distinct, and misses further points near the edges by about 1 meV.", "Each mass is that of one parabolic band with as many holes and the same conductivity or Seebeck coefficient. Those are of the holes alone, and count the undoped crystal's own among them.", "The values without an axis are for grains of all orientations side by side.", "While one sign of carrier conducts, the coefficient depends on how the relaxation time changes with energy, and not on its length. The second set of values has scattering in proportion to the density of states, which in doped crystals missed measurements by more, nearly always falling short, and sometimes had the wrong sign.", "Doping only moves the Fermi level in the static crystal's bands, which is crude at 10²¹ per cm³. Phonon drag and polarons are left out, and whether the crystal can be so doped or so heated isn't calculated.", "The remaining notes are on the crystal's structure and ground state.", "The ground state's two gaps alone don't show whether spin–orbit coupling has inverted the bands."], "caution": "Some of these results are doubtful; see the notes after them.", "values": {"net_doping_per_cm3": [1e+18, 1e+19, 1e+20, 1e+21], "seebeck_coefficient_microvolt_per_K": {"300 K": [597, 400, 208, 71], "600 K": [691, 493, 298, 131], "900 K": [677, 553, 357, 176]}, "seebeck_coefficient_with_scattering_by_density_of_states_microvolt_per_K": {"300 K": [529, 335, 162, 20], "600 K": [625, 427, 234, 63], "900 K": [397, 476, 284, 103]}, "seebeck_coefficient_by_axis_microvolt_per_K": {"a": {"300 K": [595, 398, 213, 89], "600 K": [715, 517, 324, 158], "900 K": [670, 584, 389, 206]}, "c": {"300 K": [598, 400, 206, 60], "600 K": [680, 482, 286, 114], "900 K": [681, 534, 338, 154]}}, "conductivity_over_relaxation_time_1e18_per_ohm_m_s": {"300 K": [0.045, 0.45, 4.5, 40], "600 K": [0.041, 0.41, 4.1, 37], "900 K": [0.04, 0.36, 3.6, 33]}, "conductivity_over_relaxation_time_by_axis_1e18_per_ohm_m_s": {"a": {"300 K": [0.021, 0.2, 2.0, 22], "600 K": [0.021, 0.21, 2.1, 22], "900 K": [0.023, 0.21, 2.1, 21]}, "c": {"300 K": [0.094, 0.94, 9.4, 77], "600 K": [0.083, 0.82, 8.1, 67], "900 K": [0.073, 0.68, 6.6, 57]}}, "undoped_seebeck_coefficient_microvolt_per_K": {"600 K": 119, "900 K": 26}, "undoped_seebeck_coefficient_with_scattering_by_density_of_states_microvolt_per_K": {"600 K": -600, "900 K": -461}, "undoped_seebeck_coefficient_by_axis_microvolt_per_K": {"a": {"600 K": -191, "900 K": -136}, "c": {"600 K": 377, "900 K": 180}}, "undoped_conductivity_over_relaxation_time_1e18_per_ohm_m_s": {"600 K": 0.00026, "900 K": 0.016}, "undoped_conductivity_over_relaxation_time_by_axis_1e18_per_ohm_m_s": {"a": {"600 K": 0.00018, "900 K": 0.012}, "c": {"600 K": 0.00042, "900 K": 0.025}}, "undoped_carriers_of_each_sign_per_cm3": {"600 K": 3300000000000000.0, "900 K": 2.1e+17}, "fermi_level_below_the_valence_band_top_eV": {"300 K": [-0.11, -0.05, 0.02, 0.16], "600 K": [-0.28, -0.16, -0.03, 0.13], "900 K": [-0.48, -0.3, -0.12, 0.1]}, "conductivity_mass_in_electron_masses": {"300 K": [0.63, 0.63, 0.63, 0.7], "600 K": [0.68, 0.68, 0.69, 0.77], "900 K": [0.77, 0.77, 0.78, 0.86]}, "seebeck_mass_in_electron_masses": {"300 K": [2.2, 2.2, 2.2, 2.4], "600 K": [2.3, 2.3, 2.3, 2.5], "900 K": [2.5, 2.5, 2.5, 2.6]}, "highest_power_factor_over_relaxation_time_1e10_W_per_m_K2_s": {"300 K": 21, "600 K": 63, "900 K": 100}, "doping_at_that_power_factor_per_cm3": {"300 K": 2e+20, "600 K": 1e+21, "900 K": 1e+21}, "seebeck_coefficient_at_that_power_factor_microvolt_per_K": {"300 K": 144, "600 K": 131, "900 K": 176}, "gap_of_these_bands_eV": 1.07}, "structure": {"cell": {"a": 3.669, "c": 6.432}, "sites": [["Pt", "2c", 0, 0.5, 0], ["Se", "2e", 0, 0, 0.25]], "relaxed_in": "r²SCAN", "starting_structure": "a calculated one, made by putting other elements into a structure from the Materials Project or the Crystallography Open Database and relaxing it with the learned potential PET-OMat"}, "ground_state": {"method": "r²SCAN", "program": "dft", "energy_above_hull_meV_per_atom": 17, "magnetic_order": "none"}, "notes_on_the_results": {"notes": ["The bands are r²SCAN's, corrected by a fit to HSE06's own levels at 52 k-points. Near the edges the fit misses a point that is left out of it by about 5 meV, on average.", "The bands have a gap of 1.07 eV, against a gap of 0.29 eV in r²SCAN with spin–orbit coupling.", "Within 0.3 eV of their top, the valence bands have maxima at X (2 valleys), at a point near k = (0.07, 0.06, 0.5) (one valley, 0.02 eV lower) and at M (one valley, 0.12 eV lower). Here k is in the reciprocal axes of the conventional cell. Valleys with a barrier of under 15 meV between them count as one.", "The undoped crystal's own electrons and holes change the coefficient by 10 μV/K or more up to 10¹⁸ per cm³ at 900 K, and the second set's often at heavier doping and lower temperature too. Those values hang on the gap, and on giving electrons and holes the same relaxation time.", "The undoped values hang on the gap, and the coefficient above all on the assumption that electrons and holes have the same relaxation time. At 600 and 900 K the two sets disagree even in its sign, so the bands alone don't settle it. At 600 K they hold only for a perfect crystal, since a real one's defects can outnumber so few carriers. At 600 K the coefficient can be tens of μV/K off, since the sums count no state over 18 kT from the Fermi level. At 300 K the gap is too wide for the sums to give them.", "The highest power factor is sought among the dopings of 10¹⁷ to 10²¹ per cm³ that give the coefficient the carriers' own sign, and leave the Fermi level within 0.5 eV of the gap. At 600 and 900 K it is still rising at one of those limits.", "The remaining notes are on the crystal's structure and ground state.", "In r²SCAN, a gap as narrow as this crystal's is often half the real one, or less."]}, "run_times": {"this_property": ["r²SCAN+SOC single point with band energies, 6 runs (4 atoms, 192 k-points): from 9 s (bands at 17 k-points) to 16 s (bands at 50 k-points) on 4 vCPUs (AMD EPYC), summing to 69 s.", "r²SCAN+SOC single point with band energies, 2 runs (4 atoms, 192 k-points): 12 s (bands at 138 k-points) and 21 s (bands at 202 k-points) on 16 vCPUs (AMD EPYC).", "Gaussian-process model of a hybrid's correction to the bands, 3 runs: 2 to 3 s each on 4 vCPUs (AMD EPYC), summing to 7 s.", "HSE06+SOC single point with band energies, 2 runs (4 atoms, 75 k-points, light settings): 46 s (bands at 22 k-points) and 51 s (bands at 18 k-points) on 16 vCPUs (AMD EPYC).", "BoltzTraP2, band interpolation and Boltzmann transport (4 atoms, 6 bands, 329 irreducible k-points): 31 s on 4 vCPUs (AMD EPYC).", "BoltzTraP2, band interpolation and search for valleys (4 atoms, 6 bands, 329 irreducible k-points): 26 s on 4 vCPUs (AMD EPYC).", "Together these used 44 vCPU-minutes."]}}